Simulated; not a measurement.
{"formula": "Mg2Zn", "space_group": "I4/mcm", "property": "plasma frequency and Fermi velocity", "method": {"name": "r²SCAN", "program": "The DFT code and BoltzTraP2 26.3.1", "known_error": "In our tests on 28 metals, its plasma frequencies missed the measured ones by 13% in the median and were mostly too high, most of all in the magnets Fe and FeSn, at 1.7 and 2.6 times the measured."}, "notes": ["BoltzTraP2 interpolated the bands from 749 irreducible k-points. The sums over the Fermi surface are at 300 K, without spin–orbit coupling. The plasma frequency is Drude's, unscreened. All electrons are taken to have one mean free path λ, which isn't calculated. Correlations that make electrons heavier are left out."], "structure": {"cell": {"a": 6.689, "c": 5.201}, "sites": [["Mg", "8h", 0.1609, 0.6609, 0], ["Zn", "4a", 0, 0, 0.25]], "relaxed_in": "r²SCAN", "starting_structure": "a calculated one from the Alexandria database"}, "values": {"plasma_frequency_eV": 7.32, "rms_fermi_velocity_1e5_m_per_s": 10.3, "resistivity_times_mean_free_path_1e-16_ohm_m2": 10.0, "lowest_plasma_frequency_eV": 7.06, "highest_plasma_frequency_eV": 7.46, "resistivity_times_mean_free_path_along_best_axis_1e-16_ohm_m2": 9.6, "resistivity_times_mean_free_path_along_worst_axis_1e-16_ohm_m2": 10.9}, "ground_state": {"method": "r²SCAN", "program": "dft", "energy_above_hull_meV_per_atom": 5, "magnetic_order": "none"}, "notes_on_the_results": {"notes": ["The plasma frequency is 7.46 eV in the ab plane and 7.06 along c, with a root mean square of 7.32. On their own k-mesh, these sums have 0.37 states per eV and atom at the Fermi level.", "The resistivity times λ is 9.60 × 10⁻¹⁶ Ω m² in the ab plane and 10.9 along c, with a harmonic mean of 10.0.", "The remaining notes are on the crystal's structure and ground state.", "The crystal's relaxation began in space group Ibam with 6 atoms in the primitive cell, and ended within 0.03 Å of the higher symmetry of space group I4/mcm."]}, "run_times": {"this_property": ["r²SCAN single point with band energies (6 atoms, 360 k-points, bands at 115 k-points): 12 s on 4 vCPUs (AMD EPYC).", "r²SCAN single point with band energies, 4 runs (6 atoms, 360 k-points): from 7 s (bands at 320 k-points) to 10 s (bands at 317 k-points) on 16 vCPUs (AMD EPYC), summing to 35 s.", "BoltzTraP2, band interpolation and Boltzmann transport, 3 runs (6 atoms, 5 bands): from 12 s (115 irreducible k-points) to 19 s (749 irreducible k-points) on 4 vCPUs (AMD EPYC), summing to 44 s.", "Together these used 13 vCPU-minutes."]}}